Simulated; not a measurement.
{"material": "TaCo₂Ga on AlGaN₂(0001)", "family": "contacts to nitride semiconductors", "design": {"semiconductor": "AlGaN2", "face": "(0001)", "contact": "TaCo2Ga"}, "name": "TaCo₂Ga on AlGaN₂(0001)", "semiconductor": "AlGaN2", "semiconductor_face": "(0001)", "contact": "TaCo2Ga", "contact_structure": "relaxed from COD 1524886", "contact_space_group": "Fm-3m", "spin": "parallel moments", "terminating_element": null, "segregated_element": null, "method": "Periodic cells of alternating semiconductor and contact, each with two interfaces and its own orientation of the contact, which takes the strain. The learned potential PET-MAD chose each cell's endings and arrangement. Our DFT code then relaxed all but the semiconductor's middle in r²SCAN (PAW, 480 eV). A barrier joins r²SCAN's Fermi level to the bulk's HSE06 band edges through the electrostatic potential in that middle, with spin–orbit coupling in the valence edge. It is the named face's, and the interface energy is the mean of that face's and the opposite one's. The interface energy is against the bulk semiconductor and the strained contact, whose strain energy is the learned potential's, at the chemical potentials given, which are in the middle of any range that is left free, and against the pure element for any added atoms. That with no reservoir has each cell at the potentials that favour it least, of those that the two crystals allow with the difference between the two mixed elements held as given. A relaxation has settled once its forces are under 0.12 eV/Å and the next step promises under 0.03 eV, or once they are under 0.35 eV/Å and two steps have gained under 0.03 eV.", "check_against_measurements": {"summary": "This method failed its comparison with measurements on such contacts. Against published electron barriers of 13 contacts on GaN and AlN, it was 1.16 eV off (root mean square), though studies of n-type and p-type layers differ by more than that among themselves. Within one study, the difference between two contacts was 1.00 eV off, which is worse than the 0.42 eV of predicting none. AlGaN₂, BN, most compounds and interface energies are unchecked. That comparison came before the search was made to favour stoichiometric faces, and a rerun of most of its cases was still worse than predicting none. The calculated gaps of GaN and AlN are 3.15 and 5.61 eV, against a measured 3.43 (Liu et al., MRS Proceedings) and 6.02 (Physical Review B 82, 075208, 2010). So these values are this method's, and aren't known to be a real contact's.", "properties": {}}, "notes": ["across this face the ordered alloy is a stack of pure planes, and each face is tried with only three of its four endings, so which parent compound's layer the contact meets, and a surplus of up to a plane, needn't be a preference", "on this polar face the barrier is rough, as the potential's slope in the semiconductor's middle is followed in a straight line to the face", "every interface is clean and at 0 K; the search lets the outer 3 to 4 Å of each crystal mix, which for a reactive metal can take up most or all of the contact, as that may be only 11 Å thick", "the search is short and can miss the lowest arrangement, and the barriers have no image lowering or band bending", "the k-mesh is shifted to leave out the zone's centre, so states at a band's very edge aren't sampled; a negative barrier means that the Fermi level lies in the band, and its size is rough", "VASP supplied the band edges' small steps from the k-mesh to the true extrema, and the spin–orbit shift", "the two mixed elements' chemical potentials differ as the energies of formation of AlN and GaN do, or as nearly as the contact allows", "in choosing the cells, any more or less N than a stoichiometric face has was priced at whichever end of the semiconductor's range of chemical potentials favours it least", "the learned potential has no spin; in r²SCAN the moments were set parallel and no other order was tried, though the real crystal may be antiferromagnetic or nonmagnetic", "AlGaN₂ is an ordered crystal, which stands for the alloy with equal parts", "the search could add or remove outer atoms, so the element that meets the contact needn't be the one that usually ends this face"], "caution": "Some of these results are doubtful; see the notes after them.", "electron_barrier_eV": 1.18, "hole_barrier_eV": 3.01, "hse06_band_gap_eV": 4.18, "interface_energy_J_per_m2": 2.21, "interface_energy_with_no_reservoir_J_per_m2": 2.77, "values_are": "means over the cells", "cells_without_a_result": 0, "barrier_standard_error_eV": 0.35, "barrier_standard_error_is": "from these cells' scatter", "chemical_potentials_against_the_elements_eV": {"Al": -2.6, "Ga": -0.65, "N": -0.65, "Ta": -0.44, "Co": -0.22}, "cells": [{"contact_face": "(111)", "contact_strains_percent": [-0.5, -0.5], "area_angstrom2": 60.0, "formula": "Al28Co31Ga51N63Ta16", "electron_barrier_eV": 1.53, "hole_barrier_eV": 2.66, "interface_energy_J_per_m2": 2.45, "rough_electron_barrier_at_the_opposite_face_eV": 0.93, "k_mesh": [4, 4, 1], "largest_force_eV_per_angstrom": 0.636, "relaxation_settled": false, "thickest_mixed_layer_angstrom": 0.0, "contact_atoms": 63, "contact_atoms_over_3.6_angstrom_from_the_semiconductors": 44, "structure_from_the_learned_potential": {"lattice_angstrom": [[-1.573, 8.172, 0.0], [-6.291, -5.448, 0.0], [-0.77, -3.275, 37.219]], "species": ["Ga", "Ga", "Ga", "Ga", "Co", "Co", "Co", "Ta", "Ta", "Ta", "Co", "Ta", "Co", "Co", "N", "N", "N", "N", "N", "N", "N", "Ga", "Ga", "Ga", "Ga", "Ga", "Ga", "Ga", "N", "N", "N", "N", "N", "N", "N", "Al", "Al", "Al", "Al", "Al", "Al", "Al", "N", "N", "N", "N", "N", "N", "N", "Ga", "Ga", "Ga", "Ga", "Ga", "Ga", "Ga", "N", "N", "N", "N", "N", "N", "N", "Al", "Al", "Al", "Al", "Al", "Al", "Al", "N", "N", "N", "N", "N", "N", "N", "Ga", "Ga", "Ga", "Ga", "Ga", "Ga", "Ga", "N", "N", "N", "N", "N", "N", "N", "Al", "Al", "Al", "Al", "Al", "Al", "Al", "N", "N", "N", "N", "N", "N", "N", "Ga", "Ga", "Ga", "Ga", "Ga", "Ga", "Ga", "N", "N", "N", "N", "N", "N", "N", "Al", "Al", "Al", "Al", "Al", "Al", "Al", "N", "N", "N", "N", "N", "N", "N", "Ga", "Ga", "Ga", "Ga", "Ga", "Ga", "Ga", "Co", "Ga", "Ga", "Ga", "Ga", "Co", "Co", "Co", "Co", "Ta", "Ta", "Ta", "Ta", "Co", "Co", "Co", "Co", "Ga", "Ga", "Ga", "Ga", "Co", "Co", "Co", "Co", "Ta", "Ta", "Ta", "Ta", "Co", "Co", "Co", "Co", "Ga", "Ga", "Ga", "Ga", "Co", "Co", "Co", "Co", "Ta", "Ta", "Ta", "Ta", "Co", "Co", "Co", "Co"], "cartesian_positions_angstrom": [[-3.993, 4.889, -14.352], [-3.28, 1.128, -14.436], [-6.884, 2.392, -14.379], [-6.266, -1.747, -14.356], [-0.79, 1.52, -13.593], [-1.495, 5.484, -13.578], [-3.986, -1.284, -13.584], [-4.712, -3.434, -12.583], [-2.201, 3.167, -12.575], [-5.652, 0.381, -12.567], [-4.684, 2.703, -12.555], [-2.461, 0.033, -12.217], [-1.712, 7.703, -12.339], [-3.474, 5.914, -12.333], [-1.634, 2.785, -10.618], [-4.76, -2.803, -10.618], [-6.187, 0.01, -10.61], [-4.719, 2.727, -10.573], [-3.161, 5.449, -10.485], [-1.59, 8.138, -10.465], [-3.107, 0.02, -10.325], [-6.365, -3.65, -9.908], [-4.694, -0.986, -9.876], [-1.536, 4.609, -9.904], [-4.71, 4.513, -9.876], [-6.267, 1.851, -9.865], [-3.189, 1.881, -9.803], [-1.513, -0.972, -9.71], [-4.72, -0.928, -7.927], [-1.561, 4.547, -7.946], [-6.308, -3.63, -7.943], [-4.726, 4.536, -7.918], [-6.281, 1.811, -7.911], [-3.146, 1.838, -7.882], [-1.564, -0.92, -7.814], [-4.728, -2.735, -7.325], [-6.286, -0.004, -7.326], [-3.153, 0.002, -7.313], [-1.565, 2.736, -7.318], [-6.277, -5.442, -7.303], [-3.145, 5.426, -7.299], [-4.725, 2.731, -7.298], [-4.722, -2.725, -5.444], [-6.291, -0.001, -5.445], [-3.156, 0.002, -5.436], [-4.721, 2.726, -5.429], [0.005, 0.008, -5.431], [-1.571, 2.728, -5.441], [-3.145, 5.435, -5.428], [-6.292, -3.628, -4.754], [-1.57, 4.539, -4.754], [-4.722, -0.91, -4.758], [-6.291, 1.815, -4.754], [-1.574, -0.908, -4.763], [-3.145, 1.818, -4.758], [-4.723, 4.54, -4.753], [-6.291, -3.632, -2.798], [-1.573, 4.54, -2.798], [-4.718, -0.908, -2.798], [-6.291, 1.816, -2.798], [-1.573, -0.908, -2.798], [-3.145, 1.816, -2.798], [-4.718, 4.54, -2.798], [-4.718, -2.724, -2.226], [-6.291, 0.0, -2.226], [-3.145, 0.0, -2.226], [-4.718, 2.724, -2.226], [0.0, 0.0, -2.226], [-1.573, 2.724, -2.226], [-3.145, 5.448, -2.226], [-4.718, -2.724, -0.334], [-6.291, 0.0, -0.334], [-3.145, 0.0, -0.334], [-4.718, 2.724, -0.334], [0.0, 0.0, -0.334], [-1.573, 2.724, -0.334], [-3.145, 5.448, -0.334], [-6.291, -3.632, 0.334], [-1.573, 4.54, 0.334], [-4.718, -0.908, 0.334], [-6.291, 1.816, 0.334], [-1.573, -0.908, 0.334], [-3.145, 1.816, 0.334], [-4.718, 4.54, 0.334], [-6.291, -3.632, 2.3], [-1.573, 4.54, 2.3], [-4.718, -0.908, 2.3], [-6.291, 1.816, 2.3], [-1.573, -0.908, 2.3], [-3.145, 1.816, 2.3], [-4.718, 4.54, 2.3], [-4.718, -2.724, 2.872], [-6.291, 0.0, 2.872], [-3.145, 0.0, 2.872], [-4.718, 2.724, 2.872], [0.0, 0.0, 2.872], [-1.573, 2.724, 2.872], [-3.145, 5.448, 2.872], [-4.722, -2.717, 4.77], [-6.293, -0.001, 4.773], [-3.146, -0.0, 4.775], [-4.712, 2.725, 4.77], [-0.004, -0.003, 4.771], [-1.575, 2.728, 4.773], [-3.145, 5.445, 4.773], [-6.292, -3.633, 5.419], [-1.572, 4.542, 5.436], [-4.721, -0.904, 5.432], [-6.289, 1.819, 5.419], [-1.574, -0.912, 5.43], [-3.143, 1.816, 5.43], [-4.723, 4.543, 5.419], [-6.285, 1.821, 7.38], [-4.723, 4.544, 7.382], [-6.288, -3.64, 7.38], [-4.723, -0.899, 7.409], [-1.58, -0.909, 7.405], [-3.137, 1.819, 7.405], [-1.575, 4.539, 7.411], [-7.858, 2.719, 7.935], [-4.716, 2.732, 7.934], [-4.725, -2.725, 7.933], [-3.147, 0.004, 7.954], [-3.162, 5.441, 7.95], [-6.295, 0.022, 7.952], [-1.552, 2.715, 7.952], [-7.863, 2.693, 9.828], [-4.749, -2.706, 9.825], [-4.69, 2.744, 9.826], [-6.302, 0.059, 9.864], [-3.192, 5.412, 9.862], [-1.519, 2.707, 9.865], [-3.148, 0.002, 9.866], [-1.574, 4.543, 10.456], [-3.109, 1.857, 10.486], [-1.56, -0.958, 10.481], [-4.772, -0.892, 10.486], [-6.242, -3.675, 10.575], [-4.784, 4.522, 10.571], [-6.277, 1.883, 10.575], [-3.148, -0.003, 12.118], [-3.886, -2.2, 12.801], [-0.876, 0.447, 12.803], [-4.673, 1.74, 12.808], [-1.578, 4.534, 12.88], [-6.292, 3.629, 12.826], [-3.143, 6.378, 13.705], [-5.481, -0.476, 13.7], [-2.388, 2.253, 13.709], [-7.031, 1.468, 14.169], [-6.217, -2.825, 14.166], [-4.051, 4.064, 14.181], [-3.145, -0.006, 14.518], [-1.565, 4.533, 15.233], [-3.922, -2.27, 15.302], [-4.706, 1.807, 15.318], [-0.797, 0.445, 15.307], [-5.522, -0.462, 16.108], [-2.354, 2.283, 16.12], [-6.283, 3.626, 15.962], [-3.133, 6.332, 16.114], [-6.264, -2.77, 16.73], [-3.158, -0.001, 17.08], [-7.069, 1.398, 16.749], [-3.961, 4.074, 16.814], [-0.781, 0.449, 17.769], [-3.947, -2.289, 17.762], [-1.556, 4.529, 17.738], [-4.735, 1.82, 17.784], [-5.461, -0.454, 18.669], [-2.394, 2.264, 18.681], [-6.302, 3.629, 18.581], [-3.165, 6.323, 18.663], [-6.296, -2.748, 19.402], [-3.104, -0.008, 19.519], [-7.08, 1.362, 19.41], [-3.927, 4.076, 19.5], [-0.754, 0.44, 20.324], [-3.954, -2.255, 20.251], [-1.51, 4.533, 20.225], [-4.712, 1.778, 20.303], [-3.151, 6.247, 21.193], [-6.19, 3.634, 21.167], [-2.393, 2.321, 21.21], [-5.492, -0.458, 21.172], [-6.291, -2.793, 21.884], [-3.05, -0.002, 21.963], [-7.077, 1.395, 21.903], [-3.881, 4.024, 22.591]]}, "structure_relaxed_in_r2scan": {"lattice_angstrom": [[-1.573, 8.172, 0.0], [-6.291, -5.448, 0.0], [-0.78, -3.275, 37.263]], "species": ["Ga", "Ga", "Ga", "Ga", "Co", "Co", "Co", "Ta", "Ta", "Ta", "Co", "Ta", "Co", "Co", "N", "N", "N", "N", "N", "N", "N", "Ga", "Ga", "Ga", "Ga", "Ga", "Ga", "Ga", "N", "N", "N", "N", "N", "N", "N", "Al", "Al", "Al", "Al", "Al", "Al", "Al", "N", "N", "N", "N", "N", "N", "N", "Ga", "Ga", "Ga", "Ga", "Ga", "Ga", "Ga", "N", "N", "N", "N", "N", "N", "N", "Al", "Al", "Al", "Al", "Al", "Al", "Al", "N", "N", "N", "N", "N", "N", "N", "Ga", "Ga", "Ga", "Ga", "Ga", "Ga", "Ga", "N", "N", "N", "N", "N", "N", "N", "Al", "Al", "Al", "Al", "Al", "Al", "Al", "N", "N", "N", "N", "N", "N", "N", "Ga", "Ga", "Ga", "Ga", "Ga", "Ga", "Ga", "N", "N", "N", "N", "N", "N", "N", "Al", "Al", "Al", "Al", "Al", "Al", "Al", "N", "N", "N", "N", "N", "N", "N", "Ga", "Ga", "Ga", "Ga", "Ga", "Ga", "Ga", "Co", "Ga", "Ga", "Ga", "Ga", "Co", "Co", "Co", "Co", "Ta", "Ta", "Ta", "Ta", "Co", "Co", "Co", "Co", "Ga", "Ga", "Ga", "Ga", "Co", "Co", "Co", "Co", "Ta", "Ta", "Ta", "Ta", "Co", "Co", "Co", "Co", "Ga", "Ga", "Ga", "Ga", "Co", "Co", "Co", "Co", "Ta", "Ta", "Ta", "Ta", "Co", "Co", "Co", "Co"], "cartesian_positions_angstrom": [[-3.988, 4.896, -14.368], [-3.28, 1.135, -14.447], [-6.874, 2.4, -14.359], [-6.272, -1.745, -14.379], [-0.776, 1.511, -13.606], [-1.506, 5.475, -13.597], [-3.983, -1.276, -13.601], [-4.699, -3.416, -12.594], [-2.195, 3.157, -12.586], [-5.653, 0.39, -12.58], [-4.679, 2.712, -12.563], [-2.464, 0.026, -12.233], [-1.711, 7.68, -12.319], [-3.476, 5.88, -12.314], [-1.628, 2.787, -10.612], [-4.757, -2.803, -10.609], [-6.192, 0.016, -10.61], [-4.718, 2.727, -10.564], [-3.166, 5.454, -10.451], [-1.589, 8.133, -10.435], [-3.097, 0.019, -10.332], [-6.362, -3.649, -9.91], [-4.691, -0.981, -9.889], [-1.535, 4.608, -9.907], [-4.715, 4.506, -9.87], [-6.26, 1.85, -9.862], [-3.186, 1.88, -9.813], [-1.517, -0.964, -9.702], [-4.722, -0.927, -7.925], [-1.56, 4.549, -7.935], [-6.307, -3.628, -7.931], [-4.729, 4.536, -7.899], [-6.282, 1.812, -7.896], [-3.145, 1.836, -7.875], [-1.568, -0.917, -7.797], [-4.729, -2.731, -7.324], [-6.284, -0.003, -7.324], [-3.156, 0.002, -7.312], [-1.566, 2.736, -7.319], [-6.279, -5.44, -7.302], [-3.146, 5.427, -7.299], [-4.724, 2.729, -7.298], [-4.722, -2.724, -5.436], [-6.291, -0.002, -5.436], [-3.155, 0.002, -5.427], [-4.721, 2.725, -5.42], [0.006, 0.007, -5.421], [-1.57, 2.727, -5.433], [-3.144, 5.436, -5.419], [-6.291, -3.628, -4.754], [-1.569, 4.538, -4.753], [-4.721, -0.909, -4.758], [-6.291, 1.814, -4.755], [-1.574, -0.908, -4.764], [-3.144, 1.818, -4.758], [-4.723, 4.54, -4.754], [-6.291, -3.632, -2.798], [-1.573, 4.54, -2.798], [-4.718, -0.908, -2.798], [-6.291, 1.816, -2.798], [-1.573, -0.908, -2.798], [-3.145, 1.816, -2.798], [-4.718, 4.54, -2.798], [-4.718, -2.724, -2.226], [-6.291, 0.0, -2.226], [-3.145, 0.0, -2.226], [-4.718, 2.724, -2.226], [0.0, 0.0, -2.226], [-1.573, 2.724, -2.226], [-3.145, 5.448, -2.226], [-4.718, -2.724, -0.334], [-6.291, 0.0, -0.334], [-3.145, 0.0, -0.334], [-4.718, 2.724, -0.334], [0.0, 0.0, -0.334], [-1.573, 2.724, -0.334], [-3.145, 5.448, -0.334], [-6.291, -3.632, 0.334], [-1.573, 4.54, 0.334], [-4.718, -0.908, 0.334], [-6.291, 1.816, 0.334], [-1.573, -0.908, 0.334], [-3.145, 1.816, 0.334], [-4.718, 4.54, 0.334], [-6.291, -3.632, 2.3], [-1.573, 4.54, 2.3], [-4.718, -0.908, 2.3], [-6.291, 1.816, 2.3], [-1.573, -0.908, 2.3], [-3.145, 1.816, 2.3], [-4.718, 4.54, 2.3], [-4.718, -2.724, 2.872], [-6.291, 0.0, 2.872], [-3.145, 0.0, 2.872], [-4.718, 2.724, 2.872], [0.0, 0.0, 2.872], [-1.573, 2.724, 2.872], [-3.145, 5.448, 2.872], [-4.72, -2.722, 4.765], [-6.293, -0.001, 4.768], [-3.146, 0.0, 4.768], [-4.716, 2.724, 4.765], [-0.001, -0.002, 4.765], [-1.573, 2.726, 4.768], [-3.144, 5.447, 4.768], [-6.291, -3.634, 5.423], [-1.573, 4.54, 5.437], [-4.72, -0.906, 5.429], [-6.289, 1.817, 5.423], [-1.574, -0.91, 5.429], [-3.144, 1.817, 5.429], [-4.72, 4.542, 5.423], [-6.284, 1.822, 7.381], [-4.726, 4.543, 7.381], [-6.289, -3.639, 7.381], [-4.721, -0.902, 7.396], [-1.576, -0.913, 7.395], [-3.139, 1.817, 7.396], [-1.572, 4.54, 7.408], [-7.859, 2.718, 7.954], [-4.715, 2.732, 7.955], [-4.726, -2.724, 7.954], [-3.145, 0.001, 7.962], [-3.162, 5.441, 7.965], [-6.289, 0.019, 7.966], [-1.558, 2.714, 7.966], [-7.855, 2.692, 9.843], [-4.751, -2.715, 9.843], [-4.695, 2.748, 9.846], [-6.296, 0.049, 9.87], [-3.185, 5.419, 9.868], [-1.528, 2.705, 9.87], [-3.145, 0.0, 9.856], [-1.572, 4.541, 10.482], [-3.114, 1.852, 10.519], [-1.557, -0.953, 10.517], [-4.765, -0.899, 10.519], [-6.255, -3.673, 10.602], [-4.772, 4.531, 10.599], [-6.274, 1.868, 10.604], [-3.147, -0.003, 12.108], [-3.881, -2.21, 12.803], [-0.869, 0.459, 12.802], [-4.684, 1.738, 12.808], [-1.576, 4.532, 12.892], [-6.292, 3.627, 12.976], [-3.134, 6.382, 13.656], [-5.481, -0.485, 13.659], [-2.394, 2.257, 13.67], [-7.038, 1.436, 14.203], [-6.239, -2.804, 14.201], [-4.02, 4.072, 14.211], [-3.144, -0.007, 14.497], [-1.566, 4.532, 15.258], [-3.929, -2.275, 15.294], [-4.711, 1.808, 15.305], [-0.789, 0.444, 15.291], [-5.519, -0.463, 16.106], [-2.353, 2.282, 16.112], [-6.283, 3.625, 16.0], [-3.13, 6.333, 16.106], [-6.267, -2.755, 16.797], [-3.146, -0.004, 17.047], [-7.064, 1.381, 16.807], [-3.948, 4.077, 16.848], [-0.774, 0.448, 17.779], [-3.939, -2.286, 17.779], [-1.56, 4.53, 17.771], [-4.726, 1.818, 17.795], [-5.47, -0.456, 18.676], [-2.375, 2.256, 18.666], [-6.291, 3.628, 18.61], [-3.157, 6.337, 18.656], [-6.296, -2.743, 19.443], [-3.113, -0.006, 19.522], [-7.081, 1.36, 19.446], [-3.924, 4.078, 19.51], [-0.764, 0.442, 20.338], [-3.951, -2.257, 20.294], [-1.531, 4.533, 20.309], [-4.72, 1.789, 20.333], [-3.152, 6.271, 21.21], [-6.216, 3.634, 21.189], [-2.389, 2.306, 21.222], [-5.503, -0.454, 21.205], [-6.302, -2.784, 21.95], [-3.074, -0.003, 21.996], [-7.084, 1.394, 21.96], [-3.895, 4.039, 22.513]]}}, {"contact_face": "(111)", "contact_strains_percent": [-0.5, -0.5], "area_angstrom2": 60.0, "formula": "Al28Co32Ga44N62Ta20", "electron_barrier_eV": 0.83, "hole_barrier_eV": 3.36, "interface_energy_J_per_m2": 1.97, "rough_electron_barrier_at_the_opposite_face_eV": 1.74, "k_mesh": [4, 4, 1], "largest_force_eV_per_angstrom": 1.029, "relaxation_settled": false, "thickest_mixed_layer_angstrom": 0.0, "contact_atoms": 68, "contact_atoms_over_3.6_angstrom_from_the_semiconductors": 45, "structure_from_the_learned_potential": {"lattice_angstrom": [[-1.573, 8.172, 0.0], [-6.291, -5.448, 0.0], [0.52, 2.358, 36.649]], "species": ["Co", "Co", "Co", "Co", "Ga", "Ga", "Ga", "Ga", "Co", "Co", "Co", "Co", "Ta", "Ta", "Ta", "Ta", "N", "N", "N", "N", "N", "N", "N", "Ga", "Ga", "Ga", "Ga", "Ga", "Ga", "N", "N", "N", "N", "N", "N", "N", "Al", "Al", "Al", "Al", "Al", "Al", "Al", "N", "N", "N", "N", "N", "N", "N", "Ga", "Ga", "Ga", "Ga", "Ga", "Ga", "Ga", "N", "N", "N", "N", "N", "N", "N", "Al", "Al", "Al", "Al", "Al", "Al", "Al", "N", "N", "N", "N", "N", "N", "N", "Ga", "Ga", "Ga", "Ga", "Ga", "Ga", "Ga", "N", "N", "N", "N", "N", "N", "N", "Al", "Al", "Al", "Al", "Al", "Al", "Al", "N", "N", "N", "N", "N", "N", "N", "Ga", "Ga", "Ga", "Ga", "Ga", "Ga", "Ga", "N", "Al", "N", "N", "N", "N", "Al", "Al", "Al", "Al", "Al", "N", "N", "Al", "N", "N", "N", "Ga", "N", "N", "N", "Ta", "Ta", "Ta", "Ta", "Co", "Co", "Co", "Co", "Ga", "Ga", "Ga", "Ga", "Co", "Co", "Co", "Co", "Ta", "Ta", "Ta", "Ta", "Co", "Co", "Co", "Co", "Ga", "Ga", "Ga", "Ga", "Co", "Co", "Co", "Co", "Ta", "Ta", "Ta", "Ta", "Co", "Co", "Co", "Co", "Ga", "Ga", "Ga", "Ga", "Co", "Co", "Co", "Co", "Ta", "Ta", "Ta", "Ta"], "cartesian_positions_angstrom": [[-4.968, -2.493, -15.025], [-1.945, 0.174, -14.847], [-2.728, 4.324, -14.64], [-6.012, 1.62, -13.963], [-1.185, 2.461, -13.899], [-4.368, -0.192, -13.891], [-5.11, 3.894, -13.87], [-2.064, 6.543, -13.731], [-2.852, -1.969, -13.339], [-3.574, 2.058, -13.2], [-6.041, -4.755, -12.956], [-6.816, -0.671, -12.764], [-5.167, -2.51, -12.463], [-2.151, 0.254, -12.269], [-2.625, 3.97, -12.002], [-6.219, 1.843, -11.455], [-0.143, 0.074, -10.914], [-6.303, -0.036, -10.763], [-4.658, 2.751, -10.679], [-1.669, 2.832, -10.481], [-3.107, 5.323, -10.462], [-3.057, 0.011, -10.454], [-4.761, -2.688, -10.494], [-6.385, -3.65, -9.907], [-4.713, -0.817, -9.883], [-1.497, -1.03, -9.831], [-4.772, 4.513, -9.839], [-3.196, 1.845, -9.78], [-1.432, 4.631, -9.674], [-6.318, -3.651, -7.967], [-4.725, -0.894, -7.946], [-1.55, -0.926, -7.924], [-4.729, 4.536, -7.914], [-3.158, 1.824, -7.876], [-1.535, 4.549, -7.808], [-6.293, 1.812, -7.842], [-4.74, -2.723, -7.352], [-7.811, 2.694, -7.332], [-3.14, -0.006, -7.329], [-4.78, 2.701, -7.313], [-1.571, 2.709, -7.293], [-3.151, 5.437, -7.292], [-6.261, 0.072, -7.274], [-4.727, -2.725, -5.463], [-6.28, -0.007, -5.395], [-3.146, -0.007, -5.449], [-4.711, 2.734, -5.418], [-0.013, 0.01, -5.432], [-1.572, 2.718, -5.425], [-3.15, 5.451, -5.424], [-6.291, -3.635, -4.754], [-1.569, 4.54, -4.753], [-4.715, -0.915, -4.753], [-6.293, 1.824, -4.767], [-1.57, -0.901, -4.755], [-3.152, 1.814, -4.757], [-4.725, 4.541, -4.756], [-6.291, -3.632, -2.798], [-1.573, 4.54, -2.798], [-4.718, -0.908, -2.798], [-6.291, 1.816, -2.798], [-1.573, -0.908, -2.798], [-3.145, 1.816, -2.798], [-4.718, 4.54, -2.798], [-4.718, -2.724, -2.226], [-6.291, 0.0, -2.226], [-3.145, 0.0, -2.226], [-4.718, 2.724, -2.226], [0.0, 0.0, -2.226], [-1.573, 2.724, -2.226], [-3.145, 5.448, -2.226], [-4.718, -2.724, -0.334], [-6.291, 0.0, -0.334], [-3.145, 0.0, -0.334], [-4.718, 2.724, -0.334], [0.0, 0.0, -0.334], [-1.573, 2.724, -0.334], [-3.145, 5.448, -0.334], [-6.291, -3.632, 0.334], [-1.573, 4.54, 0.334], [-4.718, -0.908, 0.334], [-6.291, 1.816, 0.334], [-1.573, -0.908, 0.334], [-3.145, 1.816, 0.334], [-4.718, 4.54, 0.334], [-6.291, -3.632, 2.3], [-1.573, 4.54, 2.3], [-4.718, -0.908, 2.3], [-6.291, 1.816, 2.3], [-1.573, -0.908, 2.3], [-3.145, 1.816, 2.3], [-4.718, 4.54, 2.3], [-4.718, -2.724, 2.872], [-6.291, 0.0, 2.872], [-3.145, 0.0, 2.872], [-4.718, 2.724, 2.872], [0.0, 0.0, 2.872], [-1.573, 2.724, 2.872], [-3.145, 5.448, 2.872], [-4.726, -2.733, 4.771], [-6.302, 0.011, 4.775], [-3.146, 0.014, 4.768], [-4.729, 2.72, 4.785], [0.01, -0.003, 4.788], [-1.571, 2.724, 4.788], [-3.137, 5.448, 4.776], [-6.294, -3.641, 5.428], [-1.565, 4.539, 5.434], [-4.725, -0.906, 5.371], [-6.29, 1.811, 5.453], [-1.577, -0.901, 5.402], [-3.152, 1.83, 5.428], [-4.714, 4.544, 5.401], [-4.731, -0.919, 7.311], [-4.711, -2.718, 7.894], [-1.595, -0.884, 7.363], [-3.17, 1.847, 7.419], [-4.702, 4.561, 7.369], [-1.547, 4.529, 7.434], [-3.202, 0.01, 7.892], [-3.111, 5.488, 7.922], [-1.584, 2.709, 7.981], [-6.246, -0.061, 8.001], [-4.723, 2.784, 7.994], [-6.294, -3.665, 7.448], [-6.285, 1.793, 7.509], [-0.036, -0.046, 8.0], [-3.3, -0.057, 9.762], [-3.124, 5.561, 9.811], [-1.591, 2.656, 9.934], [-3.424, -2.083, 10.109], [-6.076, -0.206, 9.973], [-4.812, 2.986, 9.929], [-1.68, 7.957, 9.944], [-5.969, -2.126, 10.6], [-6.234, 1.736, 10.59], [-3.172, 3.878, 10.716], [-1.792, 0.615, 10.675], [-4.523, -0.2, 11.47], [-2.362, 6.653, 11.628], [-5.387, 3.962, 11.867], [-1.506, 2.622, 12.077], [-7.091, -0.544, 12.654], [-6.156, -4.612, 12.751], [-3.857, 2.081, 12.739], [-3.052, -1.992, 12.658], [-5.432, -2.284, 13.05], [-3.096, 4.38, 13.381], [-2.27, 0.259, 13.136], [-6.23, 1.658, 12.968], [-2.242, 6.728, 14.209], [-5.49, 3.928, 14.293], [-1.449, 2.549, 14.413], [-4.679, -0.127, 14.128], [-3.876, 2.153, 15.218], [-7.007, -0.586, 15.224], [-3.061, -1.939, 15.083], [-6.204, -4.708, 15.373], [-2.288, 0.296, 15.873], [-5.408, -2.414, 15.948], [-3.076, 4.396, 15.954], [-6.214, 1.653, 15.972], [-2.296, 6.644, 16.812], [-5.459, 3.883, 16.897], [-1.456, 2.553, 16.954], [-4.616, -0.147, 16.661], [-6.954, -0.584, 17.707], [-3.854, 2.101, 17.68], [-6.198, -4.743, 17.801], [-3.079, -1.994, 17.607], [-2.296, 0.246, 18.373], [-5.393, -2.48, 18.565], [-3.058, 4.393, 18.492], [-6.164, 1.686, 18.72], [-2.211, 6.624, 19.409], [-5.368, 3.932, 19.467], [-1.433, 2.592, 19.387], [-4.609, -0.174, 19.247], [-6.886, -0.584, 20.288], [-3.775, 2.106, 20.167], [-6.05, -4.708, 20.351], [-3.014, -1.956, 20.086], [-5.292, -2.457, 21.196], [-2.171, 0.288, 20.93], [-6.103, 1.719, 21.285], [-3.091, 4.394, 21.088]]}, "structure_relaxed_in_r2scan": {"lattice_angstrom": [[-1.573, 8.172, 0.0], [-6.291, -5.448, 0.0], [0.554, 2.333, 36.712]], "species": ["Co", "Co", "Co", "Co", "Ga", "Ga", "Ga", "Ga", "Co", "Co", "Co", "Co", "Ta", "Ta", "Ta", "Ta", "N", "N", "N", "N", "N", "N", "N", "Ga", "Ga", "Ga", "Ga", "Ga", "Ga", "N", "N", "N", "N", "N", "N", "N", "Al", "Al", "Al", "Al", "Al", "Al", "Al", "N", "N", "N", "N", "N", "N", "N", "Ga", "Ga", "Ga", "Ga", "Ga", "Ga", "Ga", "N", "N", "N", "N", "N", "N", "N", "Al", "Al", "Al", "Al", "Al", "Al", "Al", "N", "N", "N", "N", "N", "N", "N", "Ga", "Ga", "Ga", "Ga", "Ga", "Ga", "Ga", "N", "N", "N", "N", "N", "N", "N", "Al", "Al", "Al", "Al", "Al", "Al", "Al", "N", "N", "N", "N", "N", "N", "N", "Ga", "Ga", "Ga", "Ga", "Ga", "Ga", "Ga", "N", "Al", "N", "N", "N", "N", "Al", "Al", "Al", "Al", "Al", "N", "N", "Al", "N", "N", "N", "Ga", "N", "N", "N", "Ta", "Ta", "Ta", "Ta", "Co", "Co", "Co", "Co", "Ga", "Ga", "Ga", "Ga", "Co", "Co", "Co", "Co", "Ta", "Ta", "Ta", "Ta", "Co", "Co", "Co", "Co", "Ga", "Ga", "Ga", "Ga", "Co", "Co", "Co", "Co", "Ta", "Ta", "Ta", "Ta", "Co", "Co", "Co", "Co", "Ga", "Ga", "Ga", "Ga", "Co", "Co", "Co", "Co", "Ta", "Ta", "Ta", "Ta"], "cartesian_positions_angstrom": [[-5.049, -2.475, -14.964], [-1.982, 0.205, -14.822], [-2.762, 4.35, -14.661], [-6.02, 1.641, -14.042], [-1.223, 2.486, -13.877], [-4.395, -0.179, -13.875], [-5.139, 3.918, -13.847], [-2.082, 6.57, -13.753], [-2.868, -1.954, -13.305], [-3.624, 2.07, -13.131], [-6.048, -4.723, -12.969], [-6.83, -0.653, -12.815], [-5.171, -2.482, -12.422], [-2.169, 0.264, -12.258], [-2.671, 4.041, -12.04], [-6.229, 1.835, -11.479], [-0.136, 0.074, -10.915], [-6.298, -0.041, -10.774], [-4.656, 2.742, -10.708], [-1.663, 2.835, -10.463], [-3.102, 5.327, -10.438], [-3.058, 0.016, -10.432], [-4.763, -2.692, -10.461], [-6.39, -3.655, -9.9], [-4.714, -0.81, -9.873], [-1.494, -1.023, -9.832], [-4.77, 4.506, -9.843], [-3.192, 1.856, -9.785], [-1.43, 4.622, -9.684], [-6.315, -3.655, -7.948], [-4.723, -0.894, -7.93], [-1.547, -0.926, -7.914], [-4.725, 4.531, -7.907], [-3.159, 1.826, -7.867], [-1.532, 4.549, -7.804], [-6.29, 1.811, -7.822], [-4.738, -2.727, -7.353], [-7.81, 2.692, -7.327], [-3.137, -0.003, -7.331], [-4.776, 2.7, -7.309], [-1.57, 2.71, -7.299], [-3.147, 5.435, -7.298], [-6.261, 0.069, -7.274], [-4.724, -2.726, -5.456], [-6.28, -0.009, -5.388], [-3.144, -0.008, -5.442], [-4.708, 2.732, -5.408], [-0.012, 0.008, -5.421], [-1.571, 2.718, -5.421], [-3.148, 5.449, -5.421], [-6.289, -3.635, -4.758], [-1.568, 4.538, -4.757], [-4.713, -0.916, -4.757], [-6.291, 1.822, -4.77], [-1.57, -0.904, -4.758], [-3.148, 1.812, -4.761], [-4.723, 4.54, -4.76], [-6.291, -3.632, -2.798], [-1.573, 4.54, -2.798], [-4.718, -0.908, -2.798], [-6.291, 1.816, -2.798], [-1.573, -0.908, -2.798], [-3.145, 1.816, -2.798], [-4.718, 4.54, -2.798], [-4.718, -2.724, -2.226], [-6.291, 0.0, -2.226], [-3.145, 0.0, -2.226], [-4.718, 2.724, -2.226], [0.0, 0.0, -2.226], [-1.573, 2.724, -2.226], [-3.145, 5.448, -2.226], [-4.718, -2.724, -0.334], [-6.291, 0.0, -0.334], [-3.145, 0.0, -0.334], [-4.718, 2.724, -0.334], [0.0, 0.0, -0.334], [-1.573, 2.724, -0.334], [-3.145, 5.448, -0.334], [-6.291, -3.632, 0.334], [-1.573, 4.54, 0.334], [-4.718, -0.908, 0.334], [-6.291, 1.816, 0.334], [-1.573, -0.908, 0.334], [-3.145, 1.816, 0.334], [-4.718, 4.54, 0.334], [-6.291, -3.632, 2.3], [-1.573, 4.54, 2.3], [-4.718, -0.908, 2.3], [-6.291, 1.816, 2.3], [-1.573, -0.908, 2.3], [-3.145, 1.816, 2.3], [-4.718, 4.54, 2.3], [-4.718, -2.724, 2.872], [-6.291, 0.0, 2.872], [-3.145, 0.0, 2.872], [-4.718, 2.724, 2.872], [0.0, 0.0, 2.872], [-1.573, 2.724, 2.872], [-3.145, 5.448, 2.872], [-4.729, -2.734, 4.766], [-6.304, 0.009, 4.77], [-3.144, 0.014, 4.764], [-4.727, 2.719, 4.779], [0.009, -0.004, 4.78], [-1.571, 2.718, 4.783], [-3.141, 5.445, 4.772], [-6.295, -3.644, 5.438], [-1.569, 4.533, 5.434], [-4.723, -0.906, 5.376], [-6.291, 1.812, 5.453], [-1.575, -0.902, 5.408], [-3.153, 1.828, 5.439], [-4.719, 4.541, 5.41], [-4.729, -0.913, 7.309], [-4.715, -2.71, 7.912], [-1.591, -0.889, 7.359], [-3.168, 1.847, 7.423], [-4.712, 4.555, 7.372], [-1.556, 4.522, 7.42], [-3.194, 0.009, 7.909], [-3.12, 5.48, 7.925], [-1.578, 2.705, 8.008], [-6.257, -0.055, 7.984], [-4.731, 2.776, 8.013], [-6.294, -3.667, 7.447], [-6.29, 1.797, 7.484], [-0.034, -0.048, 8.018], [-3.271, -0.065, 9.767], [-3.144, 5.526, 9.8], [-1.57, 2.635, 9.962], [-3.414, -2.082, 10.164], [-6.119, -0.178, 9.928], [-4.819, 2.956, 9.943], [-1.672, 7.945, 9.949], [-5.974, -2.048, 10.609], [-6.241, 1.719, 10.634], [-3.171, 3.848, 10.721], [-1.778, 0.592, 10.717], [-4.494, -0.184, 11.594], [-2.361, 6.588, 11.587], [-5.372, 3.941, 11.886], [-1.475, 2.624, 12.091], [-7.051, -0.537, 12.692], [-6.122, -4.594, 12.76], [-3.829, 2.083, 12.77], [-3.032, -1.978, 12.71], [-5.412, -2.296, 13.198], [-3.072, 4.388, 13.354], [-2.235, 0.292, 13.241], [-6.196, 1.677, 13.105], [-2.227, 6.721, 14.24], [-5.442, 3.945, 14.328], [-1.442, 2.579, 14.437], [-4.643, -0.119, 14.216], [-3.845, 2.159, 15.245], [-6.981, -0.568, 15.236], [-3.041, -1.933, 15.151], [-6.182, -4.694, 15.341], [-2.267, 0.309, 15.95], [-5.393, -2.396, 16.017], [-3.053, 4.416, 16.01], [-6.186, 1.673, 16.022], [-2.26, 6.666, 16.835], [-5.426, 3.919, 16.927], [-1.458, 2.574, 16.972], [-4.602, -0.137, 16.777], [-6.954, -0.576, 17.758], [-3.838, 2.123, 17.741], [-6.183, -4.714, 17.817], [-3.049, -1.973, 17.689], [-2.274, 0.284, 18.467], [-5.377, -2.45, 18.617], [-3.048, 4.4, 18.586], [-6.166, 1.698, 18.715], [-2.208, 6.636, 19.456], [-5.37, 3.939, 19.508], [-1.43, 2.605, 19.442], [-4.61, -0.16, 19.342], [-6.908, -0.587, 20.35], [-3.782, 2.116, 20.252], [-6.085, -4.699, 20.366], [-3.016, -1.965, 20.202], [-5.31, -2.457, 21.24], [-2.185, 0.293, 21.014], [-6.117, 1.722, 21.307], [-3.08, 4.396, 21.176]]}}], "notes_on_the_results": {"notes": ["the relaxation of cells 1 and 2 stopped before it had settled, so those values aren't a fully relaxed interface's", "the search could add or remove atoms at the chemical potentials given, as if from a reservoir, and the interface energy includes what that gained; had the two crystals been their only source, with pure elements left over or the alloy's proportions shifted, the same cells would give 2.77 J/m², or less if those elements reacted in turn"]}, "run_times": ["structure search with the learned potential PET-MAD, 2 runs (186 to 189 atoms): 772 to 790 s each on 16 vCPUs (Intel Xeon).", "r²SCAN relaxation in our DFT code, 2 runs (186 to 189 atoms): 4,261 to 4,343 s each on 16 vCPUs (Intel Xeon).", "r²SCAN single point in our DFT code, 2 runs (186 to 189 atoms): 3,429 to 4,338 s each on 60 vCPUs (AMD EPYC, Intel Xeon)."]}